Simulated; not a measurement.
{"formula": "Na2Tm2B2TeO10", "space_group": "P2_1/c", "property": "band gap under pressure", "method": {"name": "r²SCAN, from cells of slightly less and more volume with the shape and atoms relaxed, at 0 K", "program": "our DFT code", "known_error": "In our tests of r²SCAN on nine mostly stiff crystals without moments, the gap's dE/d ln V was on average 1.0 eV from the measured one and its dE/dP 7 meV per GPa, though a soft crystal's error per GPa can be many times that; none of those tests used our PAW files with 4f in the core."}, "notes": ["With 4f held in the core, the band edges are those of the other electrons, and the real crystal may have a 4f level between them.", "The slopes leave out spin–orbit coupling, which can change them.", "The remaining notes are on the crystal's structure and ground state.", "Tm is calculated as trivalent, with its 4f electrons held in the core, so their moment and levels are left out. Its PAW file is pslibrary's, regenerated with an added f projector that was set by agreement with VASP.", "Tm's empty 4f level may really lie below the conduction band, and narrow the gap.", "The gap in r²SCAN is usually too narrow, unless a real 4f level lies inside it.", "The ground state's values with spin–orbit coupling are our DFT code's without it, plus the changes that VASP finds in r²SCAN, since our DFT code can't add it with our PAW files that hold 4f electrons in the core."], "caution": "Some of these results are doubtful; see the notes after them.", "structure": {"cell": {"a": 6.253, "b": 9.816, "c": 6.658, "beta": 103.54}, "sites": [["Na", "4e", 0.4153, 0.1108, 0.83], ["Tm", "4e", 0.1264, 0.6664, 0.0225], ["B", "4e", 0.3373, 0.0999, 0.3725], ["Te", "2a", 0, 0, 0], ["O", "4e", 0.0041, 0.1516, 0.8211], ["O", "4e", 0.1621, 0.6168, 0.3623], ["O", "4e", 0.1959, 0.0611, 0.4904], ["O", "4e", 0.2915, 0.0629, 0.1614], ["O", "4e", 0.4778, 0.6715, 0.0521]], "relaxed_in": "r²SCAN", "starting_structure": "a measured one from the Crystallography Open Database"}, "values": {"gap_slope_with_pressure_meV_per_GPa": null, "gap_slope_with_log_volume_eV": null, "least_direct_gap_slope_with_log_volume_eV": -3.59, "hydrostatic_bulk_modulus_GPa": 114}, "ground_state": {"method": "r²SCAN", "program": "our DFT code", "energy_above_hull_meV_per_atom": 0, "band_gap_eV": 3.94, "band_gap_with_spin_orbit_eV": 3.94, "magnetic_order_without_4f_moments": "none"}, "notes_on_the_results": {"notes": ["With 2% less and more volume (steps of 0.02 in ln V), and the shape and atoms relaxed, the pressure changes by +2.35 and −2.21 GPa, which is a bulk modulus of 114 GPa. Each 1% of volume changes a by 0.34%, b by 0.28% and c by 0.33%, and the angles too.", "The r²SCAN gap changes by +78 meV when squeezed and by −88 meV when stretched. Those make no single slope, as the top of the valence bands moves to another k-point when squeezed. The squeezed side alone gives a dE/d ln V of −3.92 eV and the stretched side −4.38, and neither counts as a result.", "The least direct gap changes by +68 meV when squeezed and by −76 meV when stretched, so its dE/d ln V is −3.59 eV and its dE/dP is 31.5 meV per GPa."]}, "run_times": {"this_property": ["Our DFT code, r²SCAN relaxation in a fixed cell, 7 runs (34 atoms, 100 k-points): from 27 s (4 steps) to 66 s (6 steps) on 16 vCPUs (AMD EPYC), summing to 5.7 min.", "Our DFT code, r²SCAN single point with band energies, 3 runs (34 atoms, 24 k-points, bands at 35 k-points): 13 to 14 s each on 16 vCPUs (AMD EPYC), summing to 41 s.", "Together these used 1.7 vCPU-hours."]}}